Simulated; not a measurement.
{"formula": "Cs2BaNb2O7", "space_group": "C2/m", "property": "spin–orbit splittings at the band edges", "method": {"name": "r²SCAN with spin–orbit coupling", "program": "dft", "known_error": "In our tests on 11 semiconductors with no atom heavier than tellurium, r²SCAN's split-off energies were typically 5% under the measured ones (in Carrier and Wei, arXiv:cond-mat/0403409), while its gaps are usually too narrow, and its spin splittings have had only one test against measurement (Sakano et al., arXiv:1205.3005)."}, "notes": ["The bands, and so the gap, were made self-consistent with spin–orbit coupling, with no atom moved.", "The crystal has an inversion, which with time reversal keeps every level twofold, so no band's spins are split.", "Coordinates of k are in the reciprocal axes of the conventional cell.", "The remaining notes are on the crystal's structure and ground state.", "The gap in r²SCAN is typically 20 to 30% too narrow, by our tests."], "structure": {"cell": {"a": 5.794, "b": 5.781, "c": 12.295, "beta": 103.34}, "sites": [["Cs", "4i", 0.1928, 0, 0.3811], ["Ba", "2a", 0, 0, 0], ["Nb", "4i", 0.3927, 0, 0.8217], ["O", "2b", 0, 0.5, 0], ["O", "4i", 0.3402, 0, 0.6687], ["O", "8j", 0.1741, 0.2482, 0.834]], "relaxed_in": "r²SCAN", "starting_structure": "a calculated one from the Alexandria database"}, "values": {"r²SCAN_gap_without_the_coupling_eV": 2.46, "r²SCAN_gap_with_the_coupling_eV": 2.45, "valence_top_at": "zone-boundary point k = (0, 1, 0)", "conduction_bottom_at": "Γ", "valence_spin_splitting_meV": 0, "valence_spin_splitting_coefficient_α_eV_Å": 0, "conduction_spin_splitting_meV": 0, "conduction_spin_splitting_coefficient_α_eV_Å": 0}, "ground_state": {"method": "r²SCAN", "program": "dft", "energy_above_hull_meV_per_atom": 0, "magnetic_order": "none"}, "notes_on_the_results": {"notes": ["Without the coupling, neither edge is a threefold level that lies clear of the other bands, so no split-off energy is given."]}, "run_times": {"this_property": ["r²SCAN+SOC single point with band energies (12 atoms, 48 k-points, with a search for the band edges over many further k-points): 14 s on 16 vCPUs (Intel Xeon)."]}}